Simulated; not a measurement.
{"formula": "WB4", "space_group": "P6_3/mmc", "property": "relaxed structure and ground state", "method": {"name": "vdW-DF-cx", "program": "VASP 6.6.1", "in_general": "The crystal is relaxed with density functional theory in VASP, a plane-wave PAW code, using vdW-DF-cx, a nonlocal van der Waals functional, with spin. DFT starts from a learned potential's guess (PET-MAD or PET-OMat) where that lies near the starting structure, and from the starting structure too where the guess goes far. A few collinear magnetic orders are tried wherever a moment survives, and the relaxation keeps the starting symmetry unless such an order lowers it. All this is at 0 K, for perfectly ordered crystals, without zero-point energy, spin–orbit coupling or a Hubbard U. VASP gives the energies, forces and stresses, and our own optimiser moves the atoms and the cell, with the stress corrected for the finite cutoff.", "caveats": ["Two compounds called WB₄ have this group. This is the stoichiometric one, made under high pressure, and a model of the usual one, which is about WB₄.₂, is calculated apart."]}, "structure": {"cell": {"a": 2.948, "c": 10.995}, "sites": [["W", "2c", "1/3", "2/3", 0.25], ["B", "4f", "1/3", "2/3", 0.0458], ["B", "4f", "1/3", "2/3", 0.6115]], "relaxed_in": "vdW-DF-cx", "starting_structure": "a calculated one from the Open Quantum Materials Database", "before_relaxation": {"space_group": "P6_3/mmc", "cell": {"a": 2.951, "c": 10.999}, "sites": [["W", "2c", "1/3", "2/3", 0.25], ["B", "4f", "1/3", "2/3", 0.0454], ["B", "4f", "1/3", "2/3", 0.6109]]}}, "values": {"volume_Å3_per_atom": 8.27, "density_g_per_cm3": 9.11, "formation_energy_eV_per_atom": -0.256, "band_gap_eV": 0.0, "magnetic_order": "none"}, "notes_on_the_results": {"notes": ["Relaxed WB₄: space group P6_3/mmc, 10 atoms in the primitive cell, 8.27 Å³ per atom, 9.11 g/cm³", "Neighbours: W has 8 B (2 at 2.25 and 6 at 2.28 Å) and 6 W at 2.95 Å. B1 has 7 B (1 at 1.73, 3 at 1.85 and 3 at 1.98 Å) and 1 W at 2.25 Å. B2 has 4 B (1 at 1.73 and 3 at 1.85 Å) and 3 W at 2.28 Å.", "Formation energy: −0.256 eV per atom, from bcc W (space group Im-3m) and α-rhombohedral B (space group R-3m).", "Magnetism: no moments survive from a start with parallel spins.", "Band gap (vdW-DF-cx): none, so it is a metal. Its electrons could fill whole bands, but these overlap the next by at least 0.88 eV. The density of states at the Fermi level, averaged over about 0.1 eV, is 0.10 per eV per atom."]}, "run_times": {"this_calculation": ["The learned potential PET-MAD, first guess at the structure, which DFT may not use (10 atoms): 15 s on 4 vCPUs (AMD EPYC).", "VASP, vdW-DF-cx single point, 2 runs (10 atoms): 21 s (72 k-points, spin-polarised, light settings) and 65 s (784 k-points) on 16 vCPUs (AMD EPYC).", "The learned potential PET-OMat, finite-difference Hessian to precondition DFT's relaxation, 2 runs (10 atoms): 7 to 8 s each on 4 vCPUs (AMD EPYC).", "VASP, vdW-DF-cx relaxation, 2 runs (10 atoms): 3.5 min (784 k-points, 3 steps) and 4.4 min (300 k-points, 4 steps) on 16 vCPUs (AMD EPYC).", "VASP, vdW-DF-cx single point with band energies (10 atoms, 676 k-points, bands at 125 k-points): 52 s on 16 vCPUs (AMD EPYC).", "Together these used 2.8 vCPU-hours."]}}